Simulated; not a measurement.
{"formula": "Co2Cu", "space_group": "P-3m1", "property": "optical response and colour of a metal", "method": {"name": "r²SCAN", "program": "dft", "known_error": "In our tests on 21 metals, its reflectance near 633 nm missed the measured one by 4 percentage points in the median, but by 19 to 28 in copper, TiN and AuAl₂, and in an earlier test by 38 in VN."}, "notes": ["The spectrum is that of independent particles, without local fields or spin–orbit coupling. The free electrons' damping isn't calculated, but taken as 0.1 eV. The transitions between bands are smeared by 0.1 eV, and their lifetimes, which would smooth peaks and dips, are left out.", "A reflectance is a flat surface's at normal incidence, and the colour is that of its mirror reflection in daylight. They and ε are means over polarisations. The film is free-standing and has that mean ε, and the sunlight is AM1.5G. The sphere is far smaller than the wavelength, and a value for a range is a mean over photon energy.", "r²SCAN puts the filled d bands of Cu too high, so any transitions from them begin too low, in a true metal by some tenths of an eV. These are the figures of the magnetic order that is given, and can change much with that order. The plasma energy and colour can be far off if the moments are false.", "The lowest plasmon is taken as the first energy at which ε₁ rises through zero with an ε₂ under 2, or under 5 if that zero is sharp. The strongest peak of energy loss can lie far higher. Over 8 eV ε₁ often grazes zero, so the plasmon can be many eV wide, and another zero could have counted. Its energy hasn't been tested against measurement.", "The remaining notes are on the crystal's structure and ground state.", "r²SCAN puts the magnetic metals Cr, Fe and Co too low in energy beside many of their compounds, so one that has been made can seem unstable, most of all where that element is among its competing phases.", "r²SCAN can give a metal moments that are too large, or that the real one lacks, and can choose the wrong order."], "structure": {"cell": {"a": 2.482, "c": 6.177}, "sites": [["Co", "2d", "1/3", "2/3", 0.3419], ["Cu", "1a", 0, 0, 0]], "relaxed_in": "r²SCAN", "starting_structure": "a calculated one from the Alexandria database"}, "values": {"unscreened_plasma_energy_of_free_electrons_eV": 7.12, "least_unscreened_plasma_energy_over_polarisations_eV": 6.88, "polarisation_of_plasmon_and_onset": "none, as they are those of the mean ε", "lowest_plasmon_eV": 11.41, "interband_onset_eV": null, "reflectance_percent": {"450 nm": 57, "550 nm": 64, "633 nm": 68, "650 nm": 69}, "permittivity_at_633_nm": {"ε1": -12, "ε2": 19}, "interband_ε2": {"0.5 eV": 32, "0.75 eV": 24, "1 eV": 34, "1.25 eV": 35, "1.5 eV": 30, "2 eV": 18, "3 eV": 14, "5 eV": 4.8}, "plasmonic_quality_−ε1/ε2_at_633_nm": 0.64, "colour_CIELAB": {"L*": 84, "a*": 1, "b*": 6, "C*": 6}, "sunlight_absorbed_by_an_opaque_piece_percent": 30, "daylight_through_a_10_nm_film_percent": 23, "width_of_hyperbolic_range_eV": 0.0, "absorption_of_a_small_sphere_in_water_um2_per_um3": {"400 to 700 nm": 15, "700 to 1350 nm": 3.6}, "mean_interband_ε2_from_800_to_2500_nm": 30}, "ground_state": {"method": "r²SCAN", "program": "dft", "energy_above_hull_meV_per_atom": 90, "magnetic_order": "ferromagnetic"}, "notes_on_the_results": {"notes": ["The free electrons' plasma energy is 7.12 eV (7.2 across c and 6.9 along c). With the transitions between bands, the lowest plasmon lies at 11.41 eV, where the mean ε₁ rises through zero and ε₂, with the free electrons' part, is 1.8.", "Up to 8 eV, the mean ε₂ of the transitions between bands has a local peak of 37 at 1.2 eV. It is already over 1 at 0.3 eV, the lowest energy that is looked at, so no onset is given. A clear window, in which it stays under 1 just above the plasmon, is looked for only where the plasmon lies under 5 eV.", "At 633 nm, depending on the polarisation, it reflects 67% across c and 70% along c, a contrast of 3 points.", "The absorption of a small sphere of it in water has no strong, clear peak between 0.5 and 5 eV, but rises to 108 μm² per μm³ by 5 eV. The sphere's plasmon needs ε₁ near −3.5 and a small ε₂."]}, "run_times": {"this_property": ["r²SCAN single point with independent-particle optics (3 atoms, 7,056 k-points, 52 bands, k·p interpolation between the k-points, spin-polarised): 3.4 min on 4 vCPUs (AMD EPYC)."]}}